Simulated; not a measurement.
{"formula": "Sr2PdZn3Ga4", "space_group": "P-4m2", "property": "surface energy and work function", "of": {"face": "(0 0 1)", "terminations": ["Sr, with Ga at 1.32 Å beneath it as cut", "Zn, with 2 Ga at 1.42 Å beneath it as cut"]}, "method": {"name": "r²SCAN on a slab", "program": "dft", "known_error": "In our r²SCAN tests, work functions were 0.2 eV too low on average and up to 0.7 (37 faces of 16 crystals), and five elements' mean surface energies within 21% of measurement; compounds' are untested."}, "notes": ["The surface stress is rough: in our test on one face of a metal, it went from 0.8 to 1.9 N/m with the mesh and the thickness.", "The cut breaks 21.0 Sr–Ga (3.45 Å), 21.0 Sr–Zn (3.33 Å) and 5.2 Zn–Ga (2.57 Å) bonds per nm², for the two new faces together.", "The slab's two sides differ, so its energy and stress are their means, and any pair of numbers is in the order of the terminations.", "The slab is bare and stoichiometric. A learned potential (PET-OMat) chose its cut and starting positions, from which r²SCAN relaxed it, with its middle held. A reconstruction may have been missed, and no other thickness was tried."], "values": {"mean_surface_energy_J_per_m2": 1.05, "work_function_eV": [2.37, 4.03], "mean_tensile_surface_stress_averaged_over_directions_N_per_m": 0.0, "outer_atoms_move_out_from_slab_middle_A": [{"Sr": -0.18}, {"Zn": -0.17}]}, "structure": {"cell": {"a": 4.367, "c": 10.578}, "sites": [["Sr", "2g", 0, 0.5, 0.247], ["Pd", "1a", 0, 0, 0], ["Zn", "1b", 0.5, 0.5, 0], ["Zn", "2g", 0, 0.5, 0.6345], ["Ga", "1c", 0.5, 0.5, 0.5], ["Ga", "1d", 0, 0, 0.5], ["Ga", "2g", 0, 0.5, 0.8778]], "relaxed_in": "r²SCAN", "starting_structure": "a calculated one from the Alexandria database", "slab": {"atoms": 20, "thickness_A": 21.2, "surface_cell": {"a": 4.37, "b": 4.37, "gamma": 90.0}}}, "ground_state": {"method": "r²SCAN", "program": "dft", "energy_above_hull_meV_per_atom": 41, "magnetic_order": "none"}, "notes_on_the_results": {"notes": ["Another cut of this face gives 1.03 J/m², as the mean of its two sides."]}, "run_times": {"this_property": ["The learned potential PET-OMat, first guess at the structure, which DFT may not use (10 atoms): 12 s on 4 vCPUs (AMD EPYC).", "The learned potential PET-OMat, screening and relaxations of candidate slabs, 3 runs (at most 112 atoms): from 30 s (1 face) to 4.5 min (13 faces) on 16 vCPUs (Intel Xeon), summing to 5.8 min.", "r²SCAN relaxation in a fixed cell, 4 runs (cell with vacuum): from 59 s (20 atoms, 81 k-points, 5 steps) to 2.7 min (40 atoms, 18 k-points, 7 steps) on 16 vCPUs (Intel Xeon), summing to 7.0 min.", "r²SCAN single point, 7 runs: from 22 s (10 atoms, 1,183 k-points) to 2.3 min (40 atoms, 45 k-points, cell with vacuum) on 16 vCPUs (Intel Xeon), summing to 8.8 min.", "Together these used 5.8 vCPU-hours.", "These runs were for 4 cuts of its faces together."]}}